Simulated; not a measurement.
{"formula": "SrCuInTe3", "space_group": "P2_1/m", "property": "lattice thermal conductivity", "of": {"temperature_K": 300}, "method": {"name": "the phonons' Boltzmann equation with three-phonon, four-phonon and isotope scattering, and wave-like tunnelling between branches, on forces from r²SCAN+rVV10", "program": "The DFT code, phono3py 4.13 and FourPhonon 1.3, with our own scripts for the force constants", "known_error": "In our test of r²SCAN near 300 K on 7 crystals with such strongly damped phonons, it was typically a factor of 1.4 from the measured value, and mostly too low."}, "notes": ["The crystal is taken as perfectly ordered, and any mixing of its elements on one kind of site, as in a solid solution, would usually lower the conductivity, and greatly if their masses differ widely.", "The conductivity is a mean over directions, for the perfect lattice as it is at 0 K, whether or not that survives to this temperature.", "The force constants were fitted to the forces in 118 randomly displaced supercells, without the long-range forces of Born charges, for which the crystal's gap in r²SCAN+rVV10 is too narrow.", "The strongest bonds set the cubic forces' share, which says little of a loosely held atom.", "The carriers' medians are weighted by the heat that each mode carries, and that of the free path needn't be the product of the other two. These medians follow whichever modes still carry the heat, so more scattering can raise them.", "Branches are counted from the lowest at each wavevector.", "The phonons' mesh has 735 wavevectors, and a listed mode's share of the heat is that of all its equivalent wavevectors together. The modes nearest Γ also stand for the longer waves that the mesh misses, so their shares, and those of the lowest frequencies, depend on the mesh.", "Tunnelling between branches is in the conductivity, and is left out of the shares of the heat and of the medians.", "An element's sites are numbered in the order in which the structure lists them.", "Wavevectors q are in the reciprocal axes of the conventional cell.", "The values leave out spin–orbit coupling.", "The remaining notes are on the crystal's structure and ground state.", "r²SCAN+rVV10 puts Cu's and Ag's filled d levels too high, so such a compound's gap is typically 0.6 to 1.1 eV too narrow, and can close."], "caution": "Some of these results are doubtful; see the notes after them.", "structure": {"cell": {"a": 9.073, "b": 4.325, "c": 9.345, "beta": 103.49}, "sites": [["Sr", "2e", 0.1765, 0.25, 0.246], ["Cu", "2e", 0.061, 0.25, 0.5655], ["In", "2e", 0.6655, 0.25, 0.1501], ["Te", "2e", 0.1081, 0.25, 0.8617], ["Te", "2e", 0.566, 0.25, 0.8345], ["Te", "2e", 0.7698, 0.25, 0.4692]], "relaxed_in": "r²SCAN+rVV10", "starting_structure": "a calculated one from the Open Quantum Materials Database"}, "values": {"conductivity_W_per_m_K": 1.0, "conductivity_by_axis_W_per_m_K": {"a": 0.82, "b": 1.4, "c": 0.85}, "principal_conductivities_W_per_m_K": [0.78, 0.93, 1.4], "isotopically_pure_conductivity_W_per_m_K": 1.0, "conductivity_in_100_nm_grains_W_per_m_K": 0.83, "conductivity_by_axis_within_one_100_nm_grain_W_per_m_K": {"a": 0.66, "b": 1.2, "c": 0.6}, "frequency_below_which_heat_is_carried_in_100_nm_grains_cm-1": {"50%": 38, "90%": 94}, "percent_of_heat_by_the_lowest_three_branches_in_100_nm_grains": 55, "lattice_thermal_diffusivity_mm2_per_s": 0.76, "isochoric_heat_capacity_MJ_per_m3_K": 1.36, "heat_carriers": {"median_free_path_nm": 13, "median_speed_km_per_s": 1.6, "median_lifetime_ps": 8.2, "percent_of_heat_capacity_that_carries_half_the_heat": 1.0}, "frequency_below_which_heat_is_carried_cm-1": {"50%": 29, "90%": 88}, "percent_of_heat_by_frequency_cm-1": {"0 to 20": 31, "20 to 40": 33, "40 to 60": 16, "60 to 80": 8, "80 to 100": 6, "100 to 120": 3, "over 120": 3}, "percent_of_heat_by_branch": {"1": 21, "2": 23, "3": 21, "4": 5, "5": 5, "6": 4, "7 to 36": 22}, "modes_that_carry_the_most_heat": [{"branch": 2, "at": "q = (0, 0, 1/7)", "equivalent_wavevectors": 2, "frequency_cm-1": 10, "speed_km_per_s": 1.8, "lifetime_ps": 170, "percent_of_heat": 3.7}, {"branch": 3, "at": "q = (1/7, 0, 0)", "equivalent_wavevectors": 2, "frequency_cm-1": 16, "speed_km_per_s": 3.0, "lifetime_ps": 54, "percent_of_heat": 3.3}, {"branch": 3, "at": "q = (0, 1/15, 1/7)", "equivalent_wavevectors": 4, "frequency_cm-1": 25, "speed_km_per_s": 3.3, "lifetime_ps": 22, "percent_of_heat": 2.8}, {"branch": 3, "at": "q = (0, 1/15, 0)", "equivalent_wavevectors": 2, "frequency_cm-1": 18, "speed_km_per_s": 3.5, "lifetime_ps": 32, "percent_of_heat": 2.5}, {"branch": 1, "at": "q = (1/7, 0, 0)", "equivalent_wavevectors": 2, "frequency_cm-1": 9, "speed_km_per_s": 1.9, "lifetime_ps": 83, "percent_of_heat": 2.1}, {"branch": 2, "at": "q = (1/7, 1/15, 0)", "equivalent_wavevectors": 4, "frequency_cm-1": 14, "speed_km_per_s": 1.8, "lifetime_ps": 52, "percent_of_heat": 2.0}, {"branch": 3, "at": "q = (1/7, 0, −1/7)", "equivalent_wavevectors": 2, "frequency_cm-1": 20, "speed_km_per_s": 3.0, "lifetime_ps": 32, "percent_of_heat": 1.9}, {"branch": 3, "at": "q = (0, 0, 1/7)", "equivalent_wavevectors": 2, "frequency_cm-1": 18, "speed_km_per_s": 3.4, "lifetime_ps": 24, "percent_of_heat": 1.8}], "heat_capacity_weighted_anharmonic_linewidth_percent_of_frequency": 4.5, "cubic_forces_at_classical_thermal_displacements_percent_of_harmonic": 26, "four_phonon_percent_of_heat_carrying_phonons_scattering": 9, "tunnelling_percent_of_conductivity": 18}, "ground_state": {"method": "r²SCAN+rVV10", "program": "dft", "energy_above_hull_meV_per_atom": 84, "magnetic_order": "none"}, "notes_on_the_results": {"notes": ["The direction of the lowest principal value lies 32° from a.", "The conductivity would be 8% higher without four-phonon scattering, and 1% higher in the relaxation-time approximation.", "Our own correction for the longest sound waves, which phono3py's mesh samples poorly, gives 11% of the conductivity.", "The grains' walls are taken to scatter every phonon. The conductivity in grains includes 0.19 W/(m K) of tunnelling, which was calculated again with the walls' scattering added to the modes' widths. The values by axis within one grain include tunnelling.", "Tunnelling isn't calculated again for the mean values without four-phonon scattering and with one isotope of each element, but is held at 0.19 W/(m K).", "By the fitted force constants, the lowest optical mode at Γ is 32 cm⁻¹, moving the atoms mostly along a, with 57% of its kinetic energy on Te (40% on Te3) and 25% on Cu; and the lowest mode of the waves that double the cell, at q = (1/2, 0, 1/2), is 16 cm⁻¹, with 64% of its kinetic energy on Te (47% on Te3 and 14% on Te2), 24% on Cu and 12% on In. Under 40 cm⁻¹ the fit can be off by tens of cm⁻¹, and can hide a weak instability. A mode can be low because its atoms are heavy, so these shares needn't show which atom is held most loosely.", "At 300 K its phonons are strongly damped. Heat then also shifts their frequencies, which is left out, and can change the value by a third or more.", "A separate calculation of its harmonic spectrum, by frozen waves, found no imaginary mode at its own wavevectors."]}, "run_times": {"this_property": ["Drawing of randomly displaced supercells: 2 s on 4 vCPUs (AMD EPYC).", "r²SCAN+rVV10 single point, 122 runs: from 21 s (36 atoms, 18 k-points) to 2.4 min (60 atoms, 12 k-points) on 16 vCPUs, summing to 2.0 h.", "phono3py and FourPhonon, phonon Boltzmann transport with three-phonon scattering and randomly sampled four-phonon processes, after a fit of force constants to given forces (12 atoms, 735 three-phonon q-points): 5.0 min on 16 vCPUs (AMD EPYC).", "Together these used 33 vCPU-hours."]}}